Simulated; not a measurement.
{"formula": "Tl3ErBi2S6", "space_group": "C2/m", "property": "relaxed structure and formation energy", "method": {"name": "r²SCAN+rVV10", "program": "Our DFT code, and our DFT code for spin–orbit coupling"}, "notes": ["A learned potential took the relaxation's first steps, and DFT finished it. No distortion of lower symmetry was looked for, except any that an order of spins or orbitals brings, so the crystal may be unstable against one.", "The values with spin–orbit coupling rest on a further run, with no atom moved. All the others leave it out. In our tests on four compounds of Pb, formation energies lay 0.12 eV per atom below measured enthalpies on average without the coupling, and 0.03 below with it.", "The hull is built from a list of measured and predicted phases of these elements, in the same method. Most of those were relaxed by a learned potential and then loosely by DFT, which in a few left the potential's cell as it was.", "A label such as Tl1 counts that element's sites, in the structure's order.", "Our list of phases has no other structure of this formula, so none was compared.", "Er is calculated as trivalent, with its 4f electrons held in the core, so their moment and levels are left out. Its PAW file is pslibrary's, regenerated with an added f projector that was set by agreement with VASP.", "Without spin–orbit coupling, the gap in r²SCAN+rVV10 of a compound of Pb, Bi or Po can be far wider than the real one, as it is in PbTe and Bi₂Te₃.", "With spin–orbit coupling a gap in r²SCAN+rVV10 is usually too narrow, so it needn't be nearer the real one than the gap without."], "structure": {"cell": {"a": 7.018, "b": 12.157, "c": 7.746, "beta": 107.55}, "sites": [["Tl", "2a", 0, 0, 0], ["Tl", "4g", 0, 0.3322, 0], ["Er", "2d", 0, 0.5, 0.5], ["Bi", "4h", 0, 0.1665, 0.5], ["S", "4i", 0.2466, 0, 0.7074], ["S", "8j", 0.2296, 0.3386, 0.7059]], "relaxed_in": "r²SCAN+rVV10", "before_relaxation": {"source": "a calculated one from the Alexandria database", "space_group": "C2/m", "cell": {"a": 7.109, "b": 12.311, "c": 7.829, "beta": 107.6}, "sites": [["Tl", "2a", 0, 0, 0], ["Tl", "4g", 0, 0.3325, 0], ["Er", "2d", 0, 0.5, 0.5], ["Bi", "4h", 0, 0.1666, 0.5], ["S", "4i", 0.2457, 0, 0.7048], ["S", "8j", 0.2292, 0.3387, 0.7039]]}}, "values": {"formation_energy_eV_per_atom": -0.913, "energy_above_hull_meV_per_atom": 0, "band_gap_eV": 1.17, "gap_is_direct": false, "least_direct_gap_eV": 1.6, "density_g_per_cm3": 7.33, "volume_Å3_per_atom": 26.26, "magnetic_order_without_4f_moments": "none", "formation_energy_with_spin_orbit_eV_per_atom": -0.819, "band_gap_with_spin_orbit_eV": 0.83, "least_direct_gap_with_spin_orbit_eV": 1.24, "dimensions_of_bonding": 3, "is_polar": false, "nearest_neighbours_Å": {"Er–S": 2.73, "Bi–S": 2.82, "Tl–S": 3.16}, "neighbours": {"Tl1": "6 S (4 at 3.17 and 2 at 3.24 Å) [TlS₆ octahedron, angles 77 to 103°]", "Tl2": "6 S (2 at 3.16, 2 at 3.17 and 2 at 3.24 Å) [TlS₆ octahedron, angles 77 to 102°]", "Er": "6 S at 2.73 Å [ErS₆ octahedron]", "Bi": "6 S (4 at 2.82 and 2 at 2.83 Å) [BiS₆ octahedron, angles 84 to 94°]", "S1": "1 Er at 2.73 Å, 2 Bi at 2.83 Å and 3 Tl (2 at 3.17 and 1 at 3.24 Å)", "S2": "1 Er at 2.73 Å, 2 Bi at 2.82 Å and 3 Tl (1 at 3.16, 1 at 3.17 and 1 at 3.24 Å)"}, "lowest_mixture_of_other_formulas": [{"formula": "TlBiS2", "space_group": "R-3m", "share_of_atoms": 0.667, "formation_energy_eV_per_atom": -0.502, "structure_is_from": "the Materials Project"}, {"formula": "TlErS2", "space_group": "R-3m", "share_of_atoms": 0.333, "formation_energy_eV_per_atom": -1.735, "structure_is_from": "the Materials Project"}], "energy_above_that_mixture_meV_per_atom": 0}, "notes_on_the_results": {"notes": ["Through its 6 S, each Tl shares edges with 6 Tl, 2 Er and 4 Bi, and corners with 2 Er and 4 Bi. Through its 6 S, Er shares edges with 6 Tl and 6 Bi, and corners with 6 Tl. Through its 6 S, Bi shares edges with 6 Tl, 3 Er and 3 Bi, and corners with 6 Tl.", "The formation energy is relative to hcp Tl, hcp Er (with weak ferromagnetic 5d moments in r²SCAN+rVV10; another order or stacking of that metal may lie slightly lower), rhombohedral Bi and orthorhombic S₈.", "Formation energies here have false steps from one lanthanide to the next. The energy above the hull mostly cancels these steps. These calculations overstate the lanthanides' contraction. In our r²SCAN tests against measured cells, insulators' volumes were typically 2% too large with Pr or Nd and 1 to 2% too small with Dy to Tm, against 0.5% too large with Y, La or Lu.", "No moments survive from a start with parallel spins.", "The band gap is indirect, from the zone-boundary point k = (0, 0, 0.5) to the zone-boundary point k = (0, 1, 0). The least direct gap lies at the zone-boundary point k = (0, 1, 0). Here k is in the reciprocal axes of the conventional cell.", "The earlier builds can't add it with PAW files that hold 4f electrons in the core. The two runs' gaps are 0.83 eV with the coupling and 1.17 eV without it, and the gap that is given adds that change to the ground state's own."], "on_the_method": {"known_error": "On compounds with a large volume per atom in our tests, it missed measured formation enthalpies by 0.06 eV per atom and volumes by 1.7% on average. Its competing phases and elements may have used any of our builds. Put on one zero, their energies agreed within 0.13 meV per atom in nine of ten, but about one magnetic run in fifty ended in another state."}}, "run_times": {"relaxation_and_ground_state": ["The learned potential PET-OMat, first guess at the structure, which DFT may not use (12 atoms): 9 s on 4 vCPUs (AMD EPYC).", "Our DFT code, r²SCAN+rVV10 single point (12 atoms, 30 k-points, spin-polarised): 27 s on 4 vCPUs (Intel Xeon).", "Our DFT code, r²SCAN+rVV10 relaxation, 2 runs (12 atoms): 12 s (30 k-points, 6 steps) and 23 s (135 k-points, 4 steps) on 16 vCPUs (Intel Xeon).", "Our DFT code, r²SCAN+rVV10 single point with band energies (12 atoms, 30 k-points, bands at 77 k-points): 18 s on 16 vCPUs (Intel Xeon).", "Our DFT code, r²SCAN+rVV10 single point with band energies, 2 runs (12 atoms, 30 k-points): 19 s (bands at 28 k-points) and 20 s (bands at 10 k-points) on 4 vCPUs (Intel Xeon).", "Our DFT code, r²SCAN+rVV10 single point with band energies (12 atoms, 3×3×3 k-mesh, bands at 10 k-points): 19 s on 4 vCPUs (Intel Xeon).", "Our DFT code, r²SCAN+rVV10+SOC single point with band energies (12 atoms, 3×3×3 k-mesh, bands at 10 k-points, with a search for the band edges over many further k-points): 73 s on 4 vCPUs (Intel Xeon).", "Together these used 25 vCPU-minutes."]}}